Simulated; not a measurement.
{"title": "On amorphous HfF₄, SOCl₂ hands one Cl to one Hf atom, and leaves with one of the surface's halogen atoms", "sort": "barrier of a ligand exchange", "process": "A model of a step in thermal atomic layer etching. Materials and reagents are varied systematically, so this pair needn't be a known or workable etch.", "equation": "F* + SOCl₂ → Cl* + SOFCl", "notation": "A star marks what is bound to the surface. Each gas is the one written molecule, though some would condense or form dimers, as those of Al and Ga do strongly.", "surface": "amorphous HfF₄. The reacting atom is one of the top Hf atoms, chosen for its low coordination. It starts with 6 F as neighbours, of which 2 F are terminal. Only paths that hand the ligand to that atom were searched.", "series": [{"series": "On fluorides and fluorinated surfaces, SOCl₂ hands one Cl to a metal atom, and leaves with one of the surface's halogen atoms", "what_changes": "the surface", "here": "amorphous HfF₄"}, {"series": "On surfaces of HfF₄, SOCl₂ hands one Cl to a metal atom, and leaves with one of the surface's halogen atoms", "what_changes": "the face or the site", "here": "amorphous HfF₄"}, {"series": "On amorphous HfF₄, a reagent hands one Cl to one Hf atom, and leaves with one of the surface's halogen atoms", "what_changes": "the reagent", "here": "SOCl₂"}], "method": {"slab": "The slab is the lowest of 16 melts that were quenched within about 25 ps by the learned potential PET-MAD with D3(BJ). Both its sides were relaxed in r²SCAN+rVV10 before its lowest atoms were held. For this record DFT relaxed all but the 41 held atoms of the slab's 105 (Hf₂₁F₈₄), in a periodic cell of 11.80 by 11.80 Å at 90° (1.39 nm²) that is 27.5 Å high.", "dft": "Plane-wave PAW DFT, with a cutoff of 570 eV (around which the plane waves fade out), the Γ point alone, Gaussian smearing of 0.02 eV and a dipole correction. Each gas is one molecule in a box, at the same cutoff. Structures were converged on r²SCAN+rVV10's own forces, to 0.03 eV/Å unless a doubt says otherwise, by our optimiser, in which a learned potential only chooses the next point. Each energy is then a single point with a search for lower electronic states, magnetic ones included. The values in HSE06-D3(BJ), rev-vdW-DF2, RPBE and ωB97M-V are such single points on r²SCAN+rVV10's structures, and not those methods' own minima or saddles. RPBE has no dispersion term, so can put a state that dispersion binds, as it does a large adsorbed molecule, far too high.", "search": "Paths were searched with the potential PET-MAD (PET-MAD-S 1.6, learned from r²SCAN without spin), with D3(BJ) added. From 28 choices of reacting atoms it relaxed 224 poses with the bonds half made, tried to climb from 40 of them to saddles, and drove the bonds from 20 other starts, and found 23 paths, repeats included. The choices were of these sorts: S goes to a terminal F of the same Hf atom; S goes to a bridging F of the same Hf atom; S goes to a bridging F that isn't bonded to that Hf atom; S goes to a terminal F that isn't bonded to that Hf atom. 4 of the lowest paths were then tried in DFT. The record gives one that runs downhill from the gas if there is one, and otherwise the lowest, preferring those without side reactions. Each saddle has a negative curvature in DFT, and was followed down on both sides. A lower path, or another reaction altogether, may exist. Any barrier between the gas and the path's start wasn't searched for in DFT. Where a path's products lie above its saddle, it was ranked mostly by their energy in the potential. The potential also searched for deeper bound states, from about 30 starts in which the ligand had already passed. In r²SCAN+rVV10, none had a rise to the products over 0.1 eV above the path's largest.", "zero_point_terms": "They are harmonic, from the vibrations of 11 atoms at and around the reacting bonds, with all the others held.", "warnings": "The optimiser's points go through the program's interface for dynamics, which can warn of a trajectory's energy whenever the search jumps to an unrelated structure. A real change of electronic state at a given structure shows against its single point, and is then listed as a doubt."}, "known_errors": ["This sort missed our check against the temperatures at which chlorosilanes begin to exchange Cl for F on fluoride powders, which tests only an order. Over 14 cases, the path's highest point over the free reagent in r²SCAN+rVV10 put 16 of 22 like pairs (73%) in the measured order, where the mark was 75% and chance gives 50%. No other reagent or sort of surface was tested. Si(CH₃)₄, which doesn't react, lay above SiCl₄ on 5 of the 5 fluorides that have both values, where the mark was 5 of 6. No single step's measured barrier was found.", "A search with twice the effort and another seed led DFT to a highest saddle or a product over 0.1 eV lower in 8 of 28 repeated cases (by up to 1.19 eV), and to another sort of outcome in 3. On bare oxides alone, it found a lower one in 4 of 7. A finer k-mesh changed 14 cases' energies by 0.003 eV on average (0.4% of their mean size), and by at most 0.01.", "Molecules and crystals passed our check of the changes between like cases, against measured or tabulated enthalpies, which include the vibrations that these energies lack. r²SCAN+rVV10's mean errors, with their shares of the enthalpies' mean size, were 0.17 eV (5%) for 19 sublimations of halides, 0.10 eV (9%) for 13 gaseous dimers and adducts, 0.31 eV (33%) for 9 gas reactions that each exchange two to four F for Cl (half of it from InF₃ alone) and 0.33 eV (35%) for 4 reactions that form gaseous acetylacetonates. In the first two groups its values mostly lie above the enthalpies. On r²SCAN+rVV10's structures the four shares were 4, 8, 50 and 52% in HSE06-D3(BJ); 11, 10, 39 and 46% in rev-vdW-DF2; 43, 42, 41 and 53% in RPBE; 4, 5, 35 and 24% in ωB97M-V.", "Energies are electronic ones, extrapolated to no smearing, with no zero-point, thermal or entropy terms and no spin–orbit coupling. They hold for this slab and coverage, and the slab's size wasn't varied for this case."], "doubts": ["An amorphous surface has many unlike sites, and this is one site of one small model.", "Some of these results are doubtful; see the notes after them."], "reacting_bonds": {"site_and_mechanism": "S goes to a terminal F of the same Hf atom", "bonds_to_form": ["Cl109–Hf101", "S106–F58"], "bonds_to_break": ["S106–Cl109"], "bonds_free_to_break_or_stay": ["F58–Hf101"]}, "outcome": "One saddle was found on the path. The step's largest rise is from the adsorbed complex to the products apart.", "values": [{"quantity": "barrier", "definition": "The energy of the saddle less that of the adsorbed complex. The path itself starts 0.29 eV above the latter, and no barrier between those two was calculated.", "eV": {"r²SCAN+rVV10": 0.74, "HSE06-D3(BJ)": 1.0, "rev-vdW-DF2": 0.77, "RPBE": 1.19, "ωB97M-V": 0.83}, "agreement": "The slab's 4 methods with dispersion span 0.26 eV, or 35% of r²SCAN+rVV10's value.", "zero_point_term_to_add_eV": {"r²SCAN+rVV10": -0.01}}, {"quantity": "saddle's energy from the gas", "definition": "The energy of the saddle less that of the reactants apart. It's negative where the saddle lies below the gas's level.", "eV": {"r²SCAN+rVV10": -0.21, "HSE06-D3(BJ)": 0.01, "rev-vdW-DF2": 0.0, "RPBE": 1.11, "ωB97M-V": -0.23}, "agreement": "The slab's 4 methods with dispersion lie on both sides of zero, and span 0.24 eV, or 114% of r²SCAN+rVV10's value. RPBE, without dispersion, has the opposite sign to r²SCAN+rVV10.", "zero_point_term_to_add_eV": {"r²SCAN+rVV10": 0.02}}, {"quantity": "reverse barrier", "definition": "The energy of the saddle less that of the path's end.", "eV": {"r²SCAN+rVV10": 0.14, "HSE06-D3(BJ)": 0.22, "rev-vdW-DF2": 0.11, "RPBE": 0.24, "ωB97M-V": 0.19}, "agreement": "The slab's 4 methods with dispersion span 0.11 eV, or 79% of r²SCAN+rVV10's value.", "zero_point_term_to_add_eV": {"r²SCAN+rVV10": -0.01}}, {"quantity": "largest rise", "definition": "Each method's own largest rise from one state to a later one, between the reactants and the products, among the states that it calculated. In r²SCAN+rVV10 it's from the adsorbed complex to the products apart.", "eV": {"r²SCAN+rVV10": 1.08, "HSE06-D3(BJ)": 1.08, "rev-vdW-DF2": 1.01, "RPBE": 1.19, "ωB97M-V": 1.08}, "agreement": "The slab's 4 methods with dispersion span 0.07 eV, or 6% of r²SCAN+rVV10's value.", "zero_point_term_to_add_eV": {"r²SCAN+rVV10": -0.02}}, {"quantity": "adsorption energy", "definition": "The energy of the adsorbed complex less that of the reactants apart. It's negative where the gas binds, before it reacts. Only places near the reacting sites were searched.", "eV": {"r²SCAN+rVV10": -0.95, "HSE06-D3(BJ)": -0.99, "rev-vdW-DF2": -0.78, "RPBE": -0.08, "ωB97M-V": -1.06}, "agreement": "The slab's 4 methods with dispersion agree on the sign, and span 0.28 eV, or 29% of r²SCAN+rVV10's value. RPBE, without dispersion, has the same sign as r²SCAN+rVV10.", "zero_point_term_to_add_eV": {"r²SCAN+rVV10": 0.04}}, {"quantity": "reaction energy", "definition": "The energy of the products apart less that of the reactants apart. It's negative where the step releases energy. The surface after was relaxed from this path's end, and may not be in its lowest form.", "eV": {"r²SCAN+rVV10": 0.13, "HSE06-D3(BJ)": 0.08, "rev-vdW-DF2": 0.23, "RPBE": 0.35, "ωB97M-V": 0.02}, "agreement": "The slab's 4 methods with dispersion agree on the sign, and span 0.21 eV, or 162% of r²SCAN+rVV10's value. RPBE, without dispersion, has the same sign as r²SCAN+rVV10.", "zero_point_term_to_add_eV": {"r²SCAN+rVV10": 0.01}}, {"quantity": "reaction energy before anything leaves", "definition": "The energy of the path's end less that of the reactants apart.", "eV": {"r²SCAN+rVV10": -0.35, "HSE06-D3(BJ)": -0.21, "rev-vdW-DF2": -0.11, "RPBE": 0.87, "ωB97M-V": -0.42}, "agreement": "The slab's 4 methods with dispersion agree on the sign, and span 0.31 eV, or 89% of r²SCAN+rVV10's value. RPBE, without dispersion, has the opposite sign to r²SCAN+rVV10.", "zero_point_term_to_add_eV": {"r²SCAN+rVV10": 0.03}}, {"quantity": "desorption energy of what leaves", "definition": "The energy of the products apart less that of the path's end. It includes the surface's relaxation afterwards, and no barrier to it was searched for.", "eV": {"r²SCAN+rVV10": 0.48, "HSE06-D3(BJ)": 0.3, "rev-vdW-DF2": 0.34, "RPBE": -0.52, "ωB97M-V": 0.43}, "agreement": "The slab's 4 methods with dispersion agree on the sign, and span 0.18 eV, or 38% of r²SCAN+rVV10's value. RPBE, without dispersion, has the opposite sign to r²SCAN+rVV10.", "zero_point_term_to_add_eV": {"r²SCAN+rVV10": -0.02}}], "rate_constants": {"about": "log₁₀ of rates in s⁻¹ over one saddle at one site, by harmonic transition-state theory. Each takes its method's energies, and r²SCAN+rVV10's quantum vibrations of the atoms that the zero-point terms cover, with those under 50 cm⁻¹ raised to that. The spread is that of the methods with dispersion. It isn't the whole error, since tunnelling, other paths, anharmonic motion and the other atoms' entropy are left out. None is given where a barrier is too low for the theory, or from a molecule that the method binds by under 3kT. They haven't been checked against measurements, and aren't rates of growth or etching.", "tables": [{"of": "From the gas over the saddle. It's for a free site and an ideal gas at 1 Torr, and holds while adsorbed molecules mostly desorb again. None is given where they would mostly fill the site. The products lie above this saddle, so the whole step can be far slower.", "rates": [{"celsius": 150, "log10_per_second": {"r²SCAN+rVV10": 1.6, "HSE06-D3(BJ)": -1.0, "rev-vdW-DF2": -0.9, "RPBE": -14.1, "ωB97M-V": 1.8}, "spread_in_decades": 2.8}, {"celsius": 250, "log10_per_second": {"r²SCAN+rVV10": 1.3, "HSE06-D3(BJ)": -0.8, "rev-vdW-DF2": -0.7, "RPBE": -11.4, "ωB97M-V": 1.5}, "spread_in_decades": 2.3}, {"celsius": 350, "log10_per_second": {"r²SCAN+rVV10": 1.1, "HSE06-D3(BJ)": -0.6, "rev-vdW-DF2": -0.5, "RPBE": -9.5, "ωB97M-V": 1.3}, "spread_in_decades": 1.9}]}, {"of": "From the adsorbed complex over the saddle. The molecule can desorb instead, so this doesn't rank gases by how readily they react. The products lie above this saddle, so the whole step can be far slower.", "rates": [{"celsius": 150, "log10_per_second": {"r²SCAN+rVV10": 3.6, "HSE06-D3(BJ)": 0.5, "rev-vdW-DF2": 3.2, "RPBE": null, "ωB97M-V": 2.5}, "spread_in_decades": 3.1}, {"celsius": 250, "log10_per_second": {"r²SCAN+rVV10": 5.3, "HSE06-D3(BJ)": 2.8, "rev-vdW-DF2": 5.0, "RPBE": null, "ωB97M-V": 4.4}, "spread_in_decades": 2.5}, {"celsius": 350, "log10_per_second": {"r²SCAN+rVV10": 6.5, "HSE06-D3(BJ)": 4.3, "rev-vdW-DF2": 6.2, "RPBE": null, "ωB97M-V": 5.7}, "spread_in_decades": 2.2}]}, {"of": "Backwards from the path's end over the saddle. The molecule can desorb instead, so this doesn't rank gases by how readily they react.", "rates": [{"celsius": 150, "log10_per_second": {"r²SCAN+rVV10": 10.7, "HSE06-D3(BJ)": 9.7, "rev-vdW-DF2": 11.1, "RPBE": null, "ωB97M-V": 10.1}, "spread_in_decades": 1.4}, {"celsius": 250, "log10_per_second": {"r²SCAN+rVV10": 11.0, "HSE06-D3(BJ)": 10.2, "rev-vdW-DF2": 11.3, "RPBE": null, "ωB97M-V": 10.6}, "spread_in_decades": 1.1}, {"celsius": 350, "log10_per_second": {"r²SCAN+rVV10": 11.2, "HSE06-D3(BJ)": 10.6, "rev-vdW-DF2": 11.5, "RPBE": null, "ωB97M-V": 10.8}, "spread_in_decades": 0.9}]}]}, "notes": ["The potential also found a route to the products apart with no saddle, whose top it puts at +0.1 eV, so the gas may be able to leave without crossing this one."], "states": {"about": "All of these are r²SCAN+rVV10's, unless a key names another method. An atom's number is its place in the cell, and a bonded neighbour is any atom within about 1.3 times the sum of the covalent radii, which at a saddle can be a mere contact. Energies count from the surface before the step, with any arriving gas far away. An imaginary wavenumber is from DFT's curvature along a direction that the optimiser's model gave, so its size is a lower limit. Stiff vibrations are the harmonic ones above 1300 cm⁻¹, of the atoms around the reacting bonds alone. A slab's gap and edges are those of the whole thin slab at its k-points, surface states and underside included, so they aren't the material's own. Where a molecule has no bound empty level, its LUMO is a state of its box. The dipole is the whole cell's, and is positive where its positive end is on top.", "in_order": [{"state": "the surface before the step", "is": "a minimum", "lengths_Å": {"F58–Hf101": 1.88}, "bonded_neighbours_Å": {"F58": "Hf101 1.88", "Hf101": "F58 1.88, F29 1.88, F81 2.06, F43 2.08, F40 2.08, F64 2.14"}, "bader_charges_e": {"F58": -0.68, "Hf101": 2.89}, "gap_eV": {"r²SCAN+rVV10": 6.51, "HSE06-D3(BJ)": 8.09}, "band_edges_from_the_vacuum_eV": {"r²SCAN+rVV10": {"highest_filled": -10.42, "lowest_empty": -3.9}, "HSE06-D3(BJ)": {"highest_filled": -11.54, "lowest_empty": -3.45}}, "dipole_e_Å": 0.31}, {"state": "the arriving gas", "is": "a molecule of SOCl₂", "lengths_Å": {"S106–Cl109": 2.09}, "bonded_neighbours_Å": {"S106": "O107 1.44, Cl108 2.09, Cl109 2.09", "Cl109": "S106 2.09"}, "bader_charges_e": {"S106": 1.76, "Cl109": -0.27}, "homo_lumo_gap_eV": {"r²SCAN+rVV10": 4.44, "HSE06-D3(BJ)": 5.38}}, {"state": "the adsorbed complex", "is": "a minimum off the path, the lowest that was found with the gas whole, which may lie at another site", "energy_eV": -0.95, "lengths_Å": {"S106–Cl109": 2.03, "O107–Hf102": 2.23, "S106–Hf102": 3.41}, "bonded_neighbours_Å": {"Hf102": "F36 1.90, F68 2.05, F54 2.09, F30 2.09, F34 2.15, F71 2.24, F74 2.25, O107 2.23", "S106": "O107 1.48, Cl108 2.03, Cl109 2.03", "O107": "S106 1.48, Hf102 2.23", "Cl109": "S106 2.03"}, "bader_charges_e": {"Hf102": 2.91, "S106": 1.75, "O107": -1.3, "Cl109": -0.17, "sum over the atoms from the gas": 0.1}, "gap_eV": {"r²SCAN+rVV10": 4.65, "HSE06-D3(BJ)": 5.69}, "dipole_e_Å": 0.77, "other_bonds_since_the_reactants": "Hf102–O107 formed, and F31–Hf95 parted"}, {"state": "the path's start", "is": "a minimum", "energy_eV": -0.66, "lengths_Å": {"Cl109–Hf101": 2.64, "S106–F58": 2.67, "S106–Cl109": 2.35, "F58–Hf101": 1.92}}, {"state": "the saddle", "is": "a saddle", "energy_eV": -0.21, "lengths_Å": {"Cl109–Hf101": 2.47, "S106–F58": 2.4, "S106–Cl109": 2.89, "F58–Hf101": 1.98}, "angles_deg": {"S106–Cl109–Hf101": 91, "F58–Hf101–Cl109": 79, "Cl109–S106–F58": 64, "Hf101–F58–S106": 123}, "imaginary_wavenumber_per_cm": 45, "stiff_vibrations_per_cm": [1315], "bonded_neighbours_Å": {"F58": "Hf101 1.98", "Hf101": "F29 1.88, F58 1.98, F43 2.11, F64 2.14, F81 2.17, F40 2.20, Cl109 2.47", "S106": "O107 1.42, Cl108 2.01", "Cl109": "Hf101 2.47"}, "bader_charges_e": {"F58": -0.7, "Hf101": 2.85, "S106": 1.99, "Cl109": -0.62}, "gap_eV": {"r²SCAN+rVV10": 2.23, "HSE06-D3(BJ)": 3.18}, "dipole_e_Å": 0.87}, {"state": "the path's end", "is": "a minimum", "energy_eV": -0.35, "lengths_Å": {"Cl109–Hf101": 2.43, "S106–F58": 1.91, "S106–Cl109": 2.92, "F58–Hf101": 2.15}, "stiff_vibrations_per_cm": [1320], "bonded_neighbours_Å": {"F58": "S106 1.91, Hf101 2.15", "Hf101": "F29 1.88, F43 2.07, F64 2.11, F81 2.12, F58 2.15, F40 2.17, Cl109 2.43", "S106": "O107 1.42, F58 1.91, Cl108 2.03", "Cl109": "Hf101 2.43"}, "bader_charges_e": {"F58": -0.63, "Hf101": 2.85, "S106": 2.03, "Cl109": -0.62}, "gap_eV": {"r²SCAN+rVV10": 3.47, "HSE06-D3(BJ)": 4.52}, "dipole_e_Å": 0.8}, {"state": "the surface after the step", "is": "a minimum", "lengths_Å": {"Cl109–Hf101": 2.31}, "bonded_neighbours_Å": {"Hf101": "F29 1.88, F81 2.06, F43 2.07, F40 2.08, F64 2.13, Cl109 2.31", "Cl109": "Hf101 2.31"}, "bader_charges_e": {"Hf101": 2.8, "Cl109": -0.6}, "gap_eV": {"r²SCAN+rVV10": 5.26, "HSE06-D3(BJ)": 6.4}, "band_edges_from_the_vacuum_eV": {"r²SCAN+rVV10": {"highest_filled": -9.15, "lowest_empty": -3.89}, "HSE06-D3(BJ)": {"highest_filled": -9.83, "lowest_empty": -3.43}}, "dipole_e_Å": 0.33}, {"state": "the leaving gas", "is": "a molecule of SOClF", "lengths_Å": {"S106–F58": 1.61}, "stiff_vibrations_per_cm": [1302], "bonded_neighbours_Å": {"F58": "S106 1.61", "S106": "O107 1.43, F58 1.61, Cl108 2.09"}, "bader_charges_e": {"F58": -0.67, "S106": 2.21}, "homo_lumo_gap_eV": {"r²SCAN+rVV10": 5.14, "HSE06-D3(BJ)": 6.18}}]}, "structures": {"about": "Positions in Å of the reacting groups and the atoms that hold them, with the vacuum along +z. The minima and saddles are r²SCAN+rVV10's. The slab is periodic in its plane, so two bonded atoms may be printed a cell apart.", "the path's start": "F29 11.25 6.15 16.55; F40 10.40 8.67 15.75; F43 10.95 7.36 13.80; F58 8.45 7.30 16.50; F64 8.47 6.89 13.79; F81 10.50 4.93 14.16; Hf101 9.85 6.62 15.38; S106 6.88 5.40 17.53; O107 6.00 4.33 17.85; Cl108 8.13 5.69 19.12; Cl109 8.49 4.46 16.10", "the saddle": "F29 11.35 6.14 16.44; F40 10.23 8.61 15.66; F43 10.96 7.25 13.80; F58 8.64 7.09 16.84; F64 8.49 7.06 13.82; F81 10.63 4.88 14.13; Hf101 9.82 6.46 15.38; S106 6.60 5.98 17.44; O107 6.41 4.78 18.16; Cl108 6.41 7.48 18.77; Cl109 8.40 4.48 15.75", "the path's end": "F29 11.23 6.17 16.52; F40 10.17 8.56 15.63; F43 10.96 7.21 13.78; F58 8.50 7.17 16.85; F64 8.49 7.11 13.81; F81 10.65 4.88 14.16; Hf101 9.81 6.44 15.31; S106 7.26 6.14 17.88; O107 8.10 5.42 18.78; Cl108 6.58 7.77 18.88; Cl109 8.37 4.54 15.72"}, "notes_on_the_results": {"doubts": ["In the adsorbed complex, from which the barrier counts, the gas is bonded to Hf102 and not to the reacting site. It binds there by 0.95 eV in r²SCAN+rVV10, so much of that value may be its release, and not the reaction's own barrier."]}, "run_times": ["search for a molecule's low forms with the learned potential OrbMol-v2, 2 runs (4 atoms): 10 to 12 s each on 8 vCPUs (AMD EPYC).", "search for the step's paths with the learned potential PET-MAD and D3(BJ) (109 atoms): 4,309 s on 16 vCPUs (AMD EPYC).", "r²SCAN+rVV10 relaxation, with the learned potential PET-MAD choosing the steps, 11 runs (105 to 109 atoms): 44 to 189 s each on 16 vCPUs (AMD EPYC, Intel Xeon).", "r²SCAN+rVV10 single point, with a search for lower electronic states, 14 runs (105 to 109 atoms): 84 to 390 s each on 16 vCPUs (AMD EPYC, Intel Xeon).", "r²SCAN+rVV10 relaxation of a molecule in the DFT code, with the learned potential PET-MAD choosing the steps, 3 runs (4 atoms): 16 to 23 s each on 8 vCPUs (AMD EPYC).", "r²SCAN+rVV10 single point of a molecule in the DFT code, with a search for lower electronic states, 5 runs (4 atoms): 19 to 64 s each on 8 vCPUs (AMD EPYC).", "r²SCAN+rVV10 search for saddles and their ends in the DFT code, with the learned potential PET-MAD choosing the steps (109 atoms): 968 s on 16 vCPUs (AMD EPYC).", "rev-vdW-DF2 single point of a molecule in the DFT code, with a search for lower electronic states, 4 runs (4 atoms): 14 to 41 s each on 8 vCPUs (AMD EPYC, AMD EPYC 9755).", "RPBE single point of a molecule in the DFT code, with a search for lower electronic states, 4 runs (4 atoms): 9 to 23 s each on 8 vCPUs (AMD EPYC, AMD EPYC 9755).", "HSE06-D3(BJ) single point of a molecule in the DFT code, with a search for lower electronic states, 4 runs (4 atoms): 22 to 52 s each on 8 vCPUs (AMD EPYC).", "ωB97M-V single point of a molecule in the DFT code, with a search for lower electronic states, 4 runs (4 atoms): 43 to 164 s each on 8 vCPUs (AMD EPYC).", "rev-vdW-DF2 single point, with a search for lower electronic states, 3 runs (105 atoms): 50 to 75 s each on 16 vCPUs (AMD EPYC).", "RPBE single point, with a search for lower electronic states, 3 runs (105 atoms): 32 to 46 s each on 16 vCPUs (AMD EPYC).", "HSE06-D3(BJ) single point, with a search for lower electronic states, 3 runs (105 atoms): 19 to 21 s each on one H200.", "ωB97M-V single point, with a search for lower electronic states, 3 runs (105 atoms): 39 to 47 s each on one H200.", "rev-vdW-DF2 single points on 4 structures in the DFT code, with a search for lower electronic states (109 atoms): 345 s on 16 vCPUs (AMD EPYC).", "RPBE single points on 4 structures in the DFT code, with a search for lower electronic states (109 atoms): 292 s on 16 vCPUs (Intel Xeon).", "HSE06-D3(BJ) single points on 4 structures in the DFT code, with a search for lower electronic states (109 atoms): 3,270 s on 16 vCPUs (Intel Xeon).", "ωB97M-V single points on 4 structures in the DFT code, with a search for lower electronic states (109 atoms): 7,353 s on 16 vCPUs (AMD EPYC).", "r²SCAN+rVV10 force constants by finite differences in the DFT code, 5 runs (105 to 109 atoms): 620 to 2,083 s each on 16 vCPUs (AMD EPYC, Intel Xeon).", "r²SCAN+rVV10 force constants by finite differences in the DFT code, 2 runs (4 atoms): 74 to 119 s each on 8 vCPUs (AMD EPYC, AMD EPYC 9755).", "search for bound states with the learned potential PET-MAD and D3(BJ) (109 atoms): 339 s on 16 vCPUs (Intel Xeon).", "search for low forms with the learned potential PET-MAD and D3(BJ) (105 atoms): 1,196 s on 16 vCPUs (AMD EPYC).", "r²SCAN+rVV10 relaxation of a molecule in the DFT code, with the learned potential OrbMol-v2 choosing the steps, 2 runs (4 atoms): 31 to 32 s each on 16 vCPUs (AMD EPYC)."]}